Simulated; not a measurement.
{"formula": "BaAg2SiSe2S2", "space_group": "C2", "property": "lattice thermal conductivity", "of": {"temperature_K": 600}, "method": {"name": "the phonons' Boltzmann equation with three-phonon, four-phonon and isotope scattering, and wave-like tunnelling between branches, on forces from r²SCAN+rVV10", "program": "The DFT code, phono3py 4.13 and FourPhonon 1.3, with our own scripts for the force constants", "known_error": "In our tests near 300 K, some in PBEsol, crystals that were too anharmonic for this method or had imaginary modes came out at 0.3 to 4 times the measured value."}, "notes": ["Se and S are ordered here on sites with like surroundings, over which a real sample may mix them at random. The conductivity is the ordered model's. Scattering by disorder is left out, so the disordered alloy's may be several times lower, above all where it mixes unlike masses.", "Wavevectors q are in the reciprocal axes of the conventional cell.", "The remaining notes are on the crystal's structure and ground state.", "r²SCAN+rVV10 puts Cu's and Ag's filled d levels too high, so such a compound's gap is typically 0.6 to 1.1 eV too narrow, and can close."], "caution": "Some of these results are doubtful; see the notes after them.", "structure": {"cell": {"a": 10.512, "b": 7.022, "c": 6.848, "beta": 129.98}, "sites": [["Ag", "4c", 0.1968, 0, 0.2116], ["Ba", "2a", 0, 0.4939, 0], ["Si", "2b", 0, 0.017, 0.5], ["Se", "4c", 0.1518, 0.817, 0.8416], ["S", "4c", 0.1547, 0.1906, 0.4742]], "relaxed_in": "r²SCAN+rVV10", "starting_structure": "a calculated one from the Open Quantum Materials Database"}, "values": {"conductivity_W_per_m_K": null}, "ground_state": {"method": "r²SCAN+rVV10", "program": "dft", "energy_above_hull_meV_per_atom": 12, "magnetic_order": "none"}, "notes_on_the_results": {"notes": ["The conductivity isn't settled, since at 600 K the calculated widths of its phonons are on average 23.8% of their frequencies, counting none as over 100%, and we trust this perturbation theory only up to 8%. Without four-phonon scattering, whose calculated rates are unsure once they are so high, the mean width would be 9.5%. The fitted force constants give no imaginary phonon.", "The solution itself came to 0.34 W/(m K), as a mean over directions. That and the figures below may be far off, and count as no values. In our tests, crystals that were too anharmonic mostly came out at 0.4 to 0.9 times their measured conductivities, but CuI at 4 times. The force constants were fitted to the forces in 178 randomly displaced supercells, with Born charges found by perturbation theory with r²SCAN.", "By direction, the solution came to 0.38 W/(m K) along a, 0.28 along b and 0.45 along c, and its principal values are 0.27, 0.28 and 0.46. The lowest lies 12° from the normal to b and c.", "The heat capacity is 1.67 MJ/(m³ K). In displacements as large as classical thermal motion's, the cubic forces are 28% of the harmonic ones. The strongest bonds set that figure, which says little of a loosely held atom. Over all the modes, most of which carry little heat, the phonons' widths are on average 23.8% of their frequencies, and would be 9.5% without four-phonon scattering. Four-phonon collisions make 38% of the scattering of those that carry the heat.", "Half of the heat is carried by phonons below 56 cm⁻¹, and nine tenths below 189, in a spectrum that reaches 528 and whose widest gap runs from 317 to 400. Half is carried by free paths of over 0.71 nm, in modes that hold 2.2% of the heat capacity. Half is carried by phonons that are faster than 1.5 km/s, and half by those that live longer than 0.59 ps. These medians follow whichever modes still carry the heat, so more scattering can raise them.", "By frequency, in steps of 50 cm⁻¹ from zero, the shares of the heat are 46, 25, 13, 6, 1, 1, 0, 0 and 5%, with 3% above 450. By branch, counted from the lowest at each wavevector, the first 6 carry 22, 19, 3, 1, 5 and 5%, and the other 18 together 45%.", "These are the 8 modes with the largest shares of the heat on this mesh of 1,386 wavevectors, each with its number of equivalent wavevectors, its frequency, speed and lifetime, and their joint share: branch 1 at q = (1/7, 0, −1/11), ×2, 9 cm⁻¹, 2.0 km/s, 23 ps, 3.6%; branch 2 at q = (1/7, 1/9, −1/11), ×4, 14 cm⁻¹, 1.9 km/s, 9.4 ps, 2.4%; branch 1 at q = (0, 0, 1/11), ×2, 11 cm⁻¹, 1.8 km/s, 14 ps, 2.1%; branch 2 at q = (0, 1/9, 0), ×2, 12 cm⁻¹, 2.1 km/s, 10 ps, 2.1%; branch 1 at q = (1/7, 0, 0), ×2, 9 cm⁻¹, 1.6 km/s, 19 ps, 2.1%; branch 2 at q = (1/7, 1/9, 0), ×4, 16 cm⁻¹, 2.0 km/s, 6.5 ps, 1.9%; branch 2 at q = (1/7, 0, 0), ×2, 11 cm⁻¹, 1.9 km/s, 11 ps, 1.7%; branch 1 at q = (0, 1/9, 0), ×2, 10 cm⁻¹, 1.8 km/s, 11 ps, 1.7%. The modes nearest Γ also stand for the longer waves that the mesh misses, so their shares, and those of the lowest frequencies, depend on the mesh. The four-phonon rates are sampled at random, so the lifetime and share of a mode that is scattered mostly that way can be far off.", "It would be 53% higher without four-phonon scattering, 1% higher with one isotope of each element, and the same by relaxation times, which treat every collision as resisting the flow. Tunnelling between modes gives 61% of it, or 0.21 W/(m K), which is left out of the shares of the heat above. Our own correction for the longest sound waves, which phono3py's mesh samples poorly, gives 4% of the conductivity. In grains of 100 nm, whose walls scatter every phonon, it is 0.33 W/(m K), or 97% as much. That includes 0.21 W/(m K) of tunnelling, which was calculated again with the walls' scattering added to the modes' widths. Of the heat in those grains, tunnelling aside, half is carried below 59 cm⁻¹ and nine tenths below 216, and the lowest three branches carry 41%. With tunnelling, the conductivity within such a grain is 0.37 W/(m K) along a, 0.28 along b and 0.44 along c. Tunnelling isn't calculated again for the mean values without four-phonon scattering and with one isotope of each element, but is held at 0.21 W/(m K).", "By the fitted force constants, the lowest optical mode at Γ is 35 cm⁻¹, with 99% of its kinetic energy on Ag; and the lowest mode of the waves that double the cell, at the zone-boundary point q = (1, 0, 0), is 30 cm⁻¹, with 100% of its kinetic energy on Ag. Under 40 cm⁻¹ the fit can be off by tens of cm⁻¹, and can hide a weak instability. A mode can be low because its atoms are heavy, so these shares needn't show which atom is held most loosely.", "At 600 K its phonons are strongly damped. Heat then also shifts their frequencies, which is left out, and can change the value by a third or more.", "A separate calculation of its harmonic spectrum, by frozen waves, found no imaginary mode at its own wavevectors."]}, "run_times": {"this_property": ["Drawing of randomly displaced supercells: 1 s on 4 vCPUs (AMD EPYC).", "r²SCAN+rVV10 single point, 138 runs: from 5 s (40 atoms, 6 k-points) to 32 s (40 atoms, 9 k-points) on 16 vCPUs, summing to 28 min.", "r²SCAN+rVV10 single point, 44 runs (24 atoms): from 9 s (9 k-points) to 12 s (12 k-points) on 4 vCPUs (AMD EPYC), summing to 7.7 min.", "r²SCAN DFPT permittivity and Born charges with their ground state (8 atoms, 5×5×5 k-mesh, further k-points of its own for the field's response): 51 s on 16 vCPUs (Intel Xeon).", "phono3py and FourPhonon, phonon Boltzmann transport with three-phonon scattering and randomly sampled four-phonon processes, after a fit of force constants to given forces (8 atoms, 1,386 three-phonon q-points): 6.2 min on 16 vCPUs (Intel Xeon).", "Together these used 9.9 vCPU-hours."]}}